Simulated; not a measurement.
{"formula": "Ca5Al2P6", "space_group": "Pbam", "property": "refractive index and optical absorption", "method": {"name": "r²SCAN by independent particles, moved to HSE06's gap, without excitons, local fields, phonons or spin–orbit coupling", "program": "dft", "known_error": "In our tests on 54 crystals with direct gaps over 1.2 eV, it missed the refractive index measured below the gap by 3% on average, while Abbe numbers were about a quarter too high, and absorption near the edge was often only half the measured."}, "notes": ["Local fields, which are strong in a molecule or a molecular ion, would lower the index most along its bonds, and can halve the birefringence.", "The onsets share the error of HSE06's gap. In our tests on 150 semiconductors to which it gave 1 to 4 eV, HSE06 missed the measured gap by 0.3 eV on average, and was up to about 1 eV too narrow in ionic ones.", "Coordinates of k are in the reciprocal axes of the conventional cell."], "caution": "Some of these results are doubtful; see the notes after them.", "structure": {"cell": {"a": 11.111, "b": 12.765, "c": 4.026}, "sites": [["Ca", "2a", 0, 0, 0], ["Ca", "4g", 0.0891, 0.2536, 0], ["Ca", "4g", 0.1782, 0.5101, 0], ["Al", "4h", 0.1707, 0.7115, 0.5], ["P", "4g", 0.1592, 0.8134, 0], ["P", "4h", 0.0139, 0.4121, 0.5], ["P", "4h", 0.1594, 0.1008, 0.5]], "relaxed_in": "r²SCAN", "starting_structure": "a calculated one from the Alexandria database"}, "values": {"refractive_index_at_long_wavelengths": 2.88, "electronic_permittivity": 8.29, "refractive_index_at_589_nm": 3.31, "refractive_index_at_589_nm_by_polarisation": {"along a": 3.17, "along b": 3.61, "along c": 3.11}, "birefringence_at_long_wavelengths": 0.166, "birefringence_at_589_nm": 0.504, "abbe_number": null, "onset_of_direct_absorption_at_1_per_μm_eV": 1.29, "onset_above_band_gap_eV": 0.1, "onset_of_direct_absorption_at_10_per_μm_eV": 2.69, "direct_absorption_at_589_nm_per_μm": 2.1, "efficiency_of_an_ideal_solar_cell_0.5_μm_thick_by_direct_absorption_percent": 25.8}, "ground_state": {"method": "r²SCAN", "program": "dft", "energy_above_hull_meV_per_atom": 12, "magnetic_order": "none"}, "notes_on_the_results": {"notes": ["Every transition is moved up by 0.38 eV, which makes the least direct gap 1.19 eV, as in HSE06. That is also its band gap.", "The transition across r²SCAN's least direct gap, at a point near k = (0, 0.45, 0), is weak: its Kane energy 2|p|²/m is 0.13 eV, as a mean over polarisations (0.00 along a, 0.00 along b and 0.40 along c). Several states lie at each end, and the Kane energy is summed over those at one end. The first transition at that point whose mean Kane energy is 1 eV or more lies 1.00 eV higher.", "Some polarisation reaches 1 per μm at 1.22 eV, and at 2.03 eV all of them do, a spread of 0.82 eV. By axis, it is first reached at 1.92 eV along a, 2.03 eV along b and 1.22 eV along c. In between, the strongest absorption falls back to 1.9 per μm, at 1.98 eV.", "Up to 8 eV, the mean ε₂, smoothed, has peaks of 0.57 at 1.5 eV and 15 at 4.4 eV.", "Light of 589 nm lies above the direct gap, so the index there is the real part of a complex one, which we haven't tested and which can change fast with the wavelength. The mean index rises by 0.2666 from 656 to 486 nm, for an Abbe number of 8.7, which doesn't count, since the crystal absorbs at or near those wavelengths.", "Sunlight (AM1.5G) offers 40.5 mA/cm² above the band gap of 1.19 eV, of which a film 500 nm thick on a mirror, with no reflection at its front, absorbs 31.5. With only the radiative loss of a perfect absorber with that gap, a film's efficiency would be 25.8%.", "The remaining notes are on the crystal's structure and ground state.", "At its size, the gap in r²SCAN is typically 20 to 40% too narrow, by our tests, and can be under half the real one."]}, "run_times": {"this_property": ["HSE06 single point with band energies (26 atoms, 32 k-points, bands at 2 k-points): 42 s on 32 vCPUs (AMD EPYC).", "r²SCAN single point with independent-particle optics, 2 runs (26 atoms, 72 k-points): 19 s (1 k-point for the optics, 88 empty bands) and 6.2 min (157 empty bands) on 16 vCPUs (AMD EPYC).", "Together these used 2.1 vCPU-hours."]}}